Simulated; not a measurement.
{"material": "NiSi on AlGaAs₂(110)", "family": "semiconductors under one contact", "design": {"semiconductor": "AlGaAs2", "face": "(110)", "contact": "NiSi"}, "name": "NiSi on AlGaAs₂(110)", "semiconductor": "AlGaAs2", "semiconductor_face": "(110)", "contact": "NiSi", "contact_structure": "MnP type", "contact_space_group": "Pnma", "spin": "none, so any magnetic order is left out", "terminating_element": null, "segregated_element": null, "method": "Periodic cells of alternating semiconductor and contact, each with two interfaces and its own orientation of the contact, which takes the strain. The learned potential PET-MAD chose each cell's endings and arrangement. Our DFT code then relaxed all but the semiconductor's middle in r²SCAN (PAW, 480 eV). A barrier joins r²SCAN's Fermi level to the bulk's HSE06 band edges through the electrostatic potential in that middle, with spin–orbit coupling in the valence edge. It and the interface energy are means of the cell's two interfaces. The interface energy is against the bulk semiconductor and the strained contact, whose strain energy is the learned potential's, at the chemical potentials given, which are in the middle of any range that is left free, and against the pure element for any added atoms. That with no reservoir has each cell at the potentials that favour it least, of those that the two crystals allow with the difference between the two mixed elements held as given. A relaxation has settled once its forces are under 0.12 eV/Å and the next step promises under 0.03 eV, or once they are under 0.35 eV/Å and two steps have gained under 0.03 eV.", "check_against_measurements": {"summary": "The calculated electron barriers were compared with 84 published values, for cleanly laid metals and a few silicides on 16 semiconductors, and their difference between two semiconductors under one contact was 0.42 eV off (root mean square), or 0.38 eV without two partly finished cases. Diamond, SiC, GaN and ZnO were then set aside, as their barriers had been 0.6 to 1.2 eV off in separate checks of changing the contact, and on the other eleven it was 0.30 eV off, against 0.58 eV for predicting none, with barriers that were 0.16 eV too low on average, and nearly 0.4 eV on ZnS, ZnTe and CdTe. The difference between two contacts on one III–V crystal was worse than predicting none, and so was that between two nitrides or other such compounds on Si or Ge. On Ge, counting a later comparison, six of the seven contacts that were calculated under 0.35 eV measure 0.49 to 0.60. The ordered alloys, InAs, GaSb, AlSb, AlP, BP, BAs, BeTe, CdSe, the polar faces of CdS, compound contacts on any of these but Si and Ge, hole barriers, interface energies and the effect of changing the face are unchecked.", "properties": {"electron barrier": {"bar": "missed, with an error in a change of 0.42 eV, against a bar of 0.40 and 1.50 for predicting no change, once two partly finished cases are counted", "least_change_taken_as_resolved": "0.45 eV"}}, "failed": {"a barrier's change between two contacts on one III–V crystal": "an error in a change of 0.22 eV, against a bar of 0.40 and 0.17 for predicting no change", "a barrier's change between two nitrides or other such compounds on Si or Ge": "an error in a change of 0.36 eV, against a bar of 0.40 and 0.26 for predicting no change"}}, "notes": ["arsenic's chemical potential is against its layers as r²SCAN relaxed them, which lie much further apart than in grey arsenic", "every interface is clean and at 0 K; the search lets the outer 3 to 4 Å of each crystal mix, which for a reactive metal can take up most or all of the contact, as that may be only 11 Å thick", "the search is short and can miss the lowest arrangement, and the barriers have no image lowering or band bending", "the k-mesh is shifted to leave out the zone's centre, so states at a band's very edge aren't sampled; a negative barrier means that the Fermi level lies in the band, and its size is rough", "VASP supplied the band edges' small steps from the k-mesh to the true extrema, and the spin–orbit shift", "the two mixed elements' chemical potentials differ as the energies of formation of AlAs and GaAs do, or as nearly as the contact allows", "AlGaAs₂ is an ordered crystal, which stands for the alloy with equal parts", "a parent compound's calculated gap is 0.2 to 0.4 eV too narrow, so this crystal's is probably narrower than the real alloy's"], "electron_barrier_eV": 0.87, "hole_barrier_eV": 0.87, "hse06_band_gap_eV": 1.74, "interface_energy_J_per_m2": 1.3, "interface_energy_with_no_reservoir_J_per_m2": 1.61, "values_are": "means over the cells", "cells_without_a_result": 0, "barrier_standard_error_eV": 0.07, "barrier_standard_error_is": "from the 0.14 eV by which such a contact's cells usually scatter", "chemical_potentials_against_the_elements_eV": {"Al": -0.79, "Ga": -0.45, "As": -0.45, "Ni": -0.48, "Si": -0.48}, "cells": [{"contact_face": "(110)", "contact_strains_percent": [1.8, -1.4], "area_angstrom2": 68.3, "formula": "Al20As39Ga18Ni37Si32", "electron_barrier_eV": 1.01, "hole_barrier_eV": 0.73, "interface_energy_J_per_m2": 1.17, "rough_electron_barriers_at_the_semiconductors_upper_and_lower_faces_from_the_field_in_its_middle_eV": [1.1, 0.92], "k_mesh": [6, 2, 1], "largest_force_eV_per_angstrom": 0.055, "relaxation_settled": true, "thickest_mixed_layer_angstrom": 0.0, "contact_atoms": 69, "contact_atoms_over_3.6_angstrom_from_the_semiconductors": 39, "structure_from_the_learned_potential": {"lattice_angstrom": [[0.0, 5.667, 0.0], [-12.044, 0.0, 0.0], [-3.353, 2.446, 37.448]], "species": ["Ni", "Ni", "Ni", "Ni", "Si", "Si", "Si", "Si", "Ni", "Ni", "Ni", "Ni", "Si", "Si", "Si", "Si", "Ni", "Ni", "Ni", "Ni", "Ni", "Al", "As", "As", "Al", "Al", "As", "As", "Ga", "As", "Ga", "As", "Ga", "Al", "Al", "Al", "As", "As", "As", "Ga", "As", "Ga", "As", "Ga", "As", "Al", "Al", "Al", "As", "As", "As", "Ga", "As", "Ga", "As", "Ga", "As", "Al", "Al", "Al", "As", "As", "As", "Ga", "As", "Ga", "As", "Ga", "As", "Al", "Al", "Al", "As", "As", "As", "Ga", "As", "Ga", "As", "Ga", "As", "As", "As", "As", "Al", "Al", "Al", "Ga", "Ga", "Ga", "As", "As", "As", "As", "As", "As", "Al", "Al", "Ni", "Ni", "Ni", "Ni", "Si", "Si", "Si", "Si", "Ni", "Ni", "Ni", "Ni", "Si", "Si", "Si", "Si", "Ni", "Ni", "Ni", "Ni", "Si", "Si", "Si", "Si", "Ni", "Ni", "Ni", "Ni", "Si", "Si", "Si", "Si", "Ni", "Ni", "Ni", "Ni", "Si", "Si", "Si", "Si", "Ni", "Ni", "Ni", "Ni", "Si", "Si", "Si", "Si"], "cartesian_positions_angstrom": [[-10.472, 2.902, -16.243], [-4.46, 2.789, -16.18], [-1.512, 5.687, -16.088], [-7.518, 5.65, -16.215], [-2.288, 3.496, -15.668], [-8.258, 3.457, -15.76], [-5.89, 4.307, -15.341], [-11.834, 4.42, -15.162], [-0.592, 2.235, -14.913], [-6.595, 2.131, -14.884], [-9.683, 5.04, -14.95], [-3.731, 4.956, -14.686], [-10.338, 1.575, -14.424], [-4.532, 1.388, -14.337], [-2.088, 0.806, -13.938], [-8.061, 0.659, -13.962], [-1.424, 4.384, -13.612], [-3.063, 2.761, -13.566], [-8.646, 2.793, -13.546], [-5.947, 5.607, -13.478], [-11.875, 0.48, -13.363], [-6.176, 2.685, -12.504], [-4.255, 4.345, -12.319], [-7.934, 4.602, -12.263], [-1.171, 2.336, -12.163], [-10.422, 2.374, -12.046], [-11.854, 4.409, -11.844], [-6.036, 1.507, -10.235], [-4.027, 5.693, -10.19], [-1.981, 1.406, -10.032], [-8.005, 5.705, -10.034], [-10.053, 1.364, -9.888], [-0.037, 5.626, -9.762], [-5.995, 2.812, -8.095], [-2.068, 2.826, -8.029], [-9.99, 2.86, -7.983], [-4.033, 4.289, -8.114], [-7.984, 4.246, -8.056], [-0.015, 4.139, -7.896], [-8.029, 0.0, -6.022], [-10.037, 1.422, -6.022], [-4.015, 0.0, -6.022], [-6.022, 1.422, -6.022], [0.0, 0.0, -6.022], [-2.007, 1.422, -6.022], [-10.037, 2.833, -4.015], [-6.022, 2.833, -4.015], [-2.007, 2.833, -4.015], [-8.029, 4.245, -4.015], [-4.015, 4.245, -4.015], [0.0, 4.245, -4.015], [-8.029, 0.0, -2.007], [-10.037, 1.422, -2.007], [-4.015, 0.0, -2.007], [-6.022, 1.422, -2.007], [0.0, 0.0, -2.007], [-2.007, 1.422, -2.007], [-10.037, 2.833, 0.0], [-6.022, 2.833, 0.0], [-2.007, 2.833, 0.0], [-8.029, 4.245, 0.0], [-4.015, 4.245, 0.0], [0.0, 4.245, 0.0], [-8.029, 0.0, 2.007], [-10.037, 1.422, 2.007], [-4.015, 0.0, 2.007], [-6.022, 1.422, 2.007], [0.0, 0.0, 2.007], [-2.007, 1.422, 2.007], [-10.037, 2.833, 4.015], [-6.022, 2.833, 4.015], [-2.007, 2.833, 4.015], [-8.029, 4.245, 4.015], [-4.015, 4.245, 4.015], [0.0, 4.245, 4.015], [-8.029, 0.0, 6.022], [-10.037, 1.422, 6.022], [-4.015, 0.0, 6.022], [-6.022, 1.422, 6.022], [0.0, 0.0, 6.022], [-2.007, 1.422, 6.022], [-12.04, 4.225, 7.978], [-8.055, 4.22, 8.001], [-3.999, 4.221, 8.026], [-6.042, 2.836, 8.036], [-1.995, 2.806, 8.063], [-10.034, 2.797, 8.09], [-11.969, 5.743, 9.875], [-3.982, 5.745, 9.941], [-8.157, 5.6, 10.009], [-6.093, 1.333, 9.986], [-1.956, 1.497, 10.174], [-10.015, 1.502, 10.238], [-11.638, 4.133, 11.703], [-4.504, 4.376, 11.975], [-8.262, 3.944, 11.909], [-6.276, 2.478, 12.131], [-1.783, 2.994, 12.321], [-10.088, 2.439, 12.58], [-6.879, 5.429, 13.09], [-0.986, 5.277, 13.168], [-3.99, 2.494, 13.211], [-10.873, 0.31, 13.274], [-4.744, 0.421, 13.586], [-8.457, 1.24, 13.702], [-2.406, 1.108, 13.958], [-9.127, 4.661, 14.121], [-3.145, 4.602, 14.374], [-0.236, 1.763, 14.313], [-6.267, 1.821, 14.436], [-6.984, 3.978, 14.835], [-0.935, 3.897, 14.876], [-10.533, 3.062, 14.944], [-4.598, 3.119, 15.324], [-11.29, 5.276, 15.547], [-5.325, 5.303, 15.72], [-8.395, 2.448, 15.698], [-2.369, 2.448, 15.834], [-3.115, 5.91, 16.274], [-9.099, 5.898, 16.089], [-0.657, 1.1, 16.541], [-6.728, 1.157, 16.645], [-1.408, 4.601, 17.103], [-7.442, 4.623, 17.08], [-10.511, 1.783, 16.975], [-4.508, 1.788, 17.198], [-11.222, 3.97, 17.462], [-5.26, 3.998, 17.659], [-2.832, 3.107, 18.048], [-8.843, 3.065, 17.931], [-3.565, 5.298, 18.521], [-9.569, 5.271, 18.384], [-0.592, 2.463, 18.419], [-6.641, 2.439, 18.549], [-1.341, 5.968, 18.956], [-7.378, 5.891, 19.014], [-10.95, 1.16, 19.276], [-4.955, 1.163, 19.449], [-11.693, 4.634, 19.739], [-5.693, 4.61, 19.919], [-8.779, 1.767, 19.85], [-2.726, 1.798, 19.95], [-9.494, 3.977, 20.316], [-3.467, 3.987, 20.409], [-1.024, 3.137, 20.67], [-7.09, 3.013, 20.8]]}, "structure_relaxed_in_r2scan": {"lattice_angstrom": [[0.0, 5.667, 0.0], [-12.044, 0.0, 0.0], [-3.312, 2.443, 37.469]], "species": ["Ni", "Ni", "Ni", "Ni", "Si", "Si", "Si", "Si", "Ni", "Ni", "Ni", "Ni", "Si", "Si", "Si", "Si", "Ni", "Ni", "Ni", "Ni", "Ni", "Al", "As", "As", "Al", "Al", "As", "As", "Ga", "As", "Ga", "As", "Ga", "Al", "Al", "Al", "As", "As", "As", "Ga", "As", "Ga", "As", "Ga", "As", "Al", "Al", "Al", "As", "As", "As", "Ga", "As", "Ga", "As", "Ga", "As", "Al", "Al", "Al", "As", "As", "As", "Ga", "As", "Ga", "As", "Ga", "As", "Al", "Al", "Al", "As", "As", "As", "Ga", "As", "Ga", "As", "Ga", "As", "As", "As", "As", "Al", "Al", "Al", "Ga", "Ga", "Ga", "As", "As", "As", "As", "As", "As", "Al", "Al", "Ni", "Ni", "Ni", "Ni", "Si", "Si", "Si", "Si", "Ni", "Ni", "Ni", "Ni", "Si", "Si", "Si", "Si", "Ni", "Ni", "Ni", "Ni", "Si", "Si", "Si", "Si", "Ni", "Ni", "Ni", "Ni", "Si", "Si", "Si", "Si", "Ni", "Ni", "Ni", "Ni", "Si", "Si", "Si", "Si", "Ni", "Ni", "Ni", "Ni", "Si", "Si", "Si", "Si"], "cartesian_positions_angstrom": [[-10.454, 2.896, -16.196], [-4.464, 2.783, -16.183], [-1.506, 5.686, -16.072], [-7.508, 5.66, -16.215], [-2.28, 3.49, -15.671], [-8.23, 3.457, -15.795], [-5.864, 4.322, -15.35], [-11.816, 4.442, -15.145], [-0.581, 2.251, -14.897], [-6.588, 2.146, -14.885], [-9.65, 5.045, -14.952], [-3.714, 4.956, -14.685], [-10.356, 1.527, -14.41], [-4.524, 1.385, -14.34], [-2.083, 0.817, -13.939], [-8.044, 0.676, -13.96], [-1.419, 4.398, -13.599], [-3.046, 2.762, -13.607], [-8.679, 2.796, -13.6], [-5.944, 5.603, -13.483], [-11.904, 0.507, -13.307], [-6.192, 2.701, -12.505], [-4.232, 4.325, -12.329], [-7.953, 4.605, -12.297], [-1.22, 2.354, -12.138], [-10.442, 2.36, -12.058], [-11.861, 4.398, -11.823], [-6.045, 1.502, -10.234], [-4.028, 5.684, -10.204], [-1.989, 1.4, -10.008], [-8.017, 5.702, -10.045], [-10.064, 1.364, -9.884], [-0.041, 5.639, -9.754], [-6.003, 2.81, -8.099], [-2.066, 2.833, -8.024], [-9.992, 2.859, -7.985], [-4.038, 4.292, -8.111], [-7.99, 4.254, -8.055], [-0.012, 4.147, -7.894], [-8.029, 0.0, -6.022], [-10.037, 1.422, -6.022], [-4.015, 0.0, -6.022], [-6.022, 1.422, -6.022], [0.0, 0.0, -6.022], [-2.007, 1.422, -6.022], [-10.037, 2.833, -4.015], [-6.022, 2.833, -4.015], [-2.007, 2.833, -4.015], [-8.029, 4.245, -4.015], [-4.015, 4.245, -4.015], [0.0, 4.245, -4.015], [-8.029, 0.0, -2.007], [-10.037, 1.422, -2.007], [-4.015, 0.0, -2.007], [-6.022, 1.422, -2.007], [0.0, 0.0, -2.007], [-2.007, 1.422, -2.007], [-10.037, 2.833, 0.0], [-6.022, 2.833, 0.0], [-2.007, 2.833, 0.0], [-8.029, 4.245, 0.0], [-4.015, 4.245, 0.0], [0.0, 4.245, 0.0], [-8.029, 0.0, 2.007], [-10.037, 1.422, 2.007], [-4.015, 0.0, 2.007], [-6.022, 1.422, 2.007], [0.0, 0.0, 2.007], [-2.007, 1.422, 2.007], [-10.037, 2.833, 4.015], [-6.022, 2.833, 4.015], [-2.007, 2.833, 4.015], [-8.029, 4.245, 4.015], [-4.015, 4.245, 4.015], [0.0, 4.245, 4.015], [-8.029, 0.0, 6.022], [-10.037, 1.422, 6.022], [-4.015, 0.0, 6.022], [-6.022, 1.422, 6.022], [0.0, 0.0, 6.022], [-2.007, 1.422, 6.022], [-12.032, 4.231, 7.963], [-8.043, 4.224, 7.992], [-4.0, 4.228, 8.028], [-6.035, 2.826, 8.045], [-1.99, 2.819, 8.051], [-10.024, 2.807, 8.077], [-11.96, 5.756, 9.858], [-3.954, 5.752, 9.952], [-8.148, 5.602, 10.006], [-6.081, 1.325, 9.994], [-1.936, 1.504, 10.142], [-10.003, 1.52, 10.2], [-11.675, 4.14, 11.685], [-4.442, 4.377, 12.0], [-8.263, 3.965, 11.92], [-6.256, 2.527, 12.123], [-1.774, 2.951, 12.29], [-10.116, 2.44, 12.561], [-6.909, 5.421, 13.183], [-1.045, 5.252, 13.179], [-4.005, 2.5, 13.259], [-10.915, 0.291, 13.256], [-4.764, 0.429, 13.585], [-8.494, 1.261, 13.679], [-2.422, 1.108, 13.96], [-9.17, 4.669, 14.109], [-3.185, 4.618, 14.429], [-0.255, 1.77, 14.273], [-6.31, 1.836, 14.428], [-7.017, 3.968, 14.872], [-0.961, 3.888, 14.866], [-10.558, 3.046, 14.936], [-4.632, 3.101, 15.35], [-11.296, 5.267, 15.55], [-5.363, 5.313, 15.722], [-8.432, 2.422, 15.693], [-2.399, 2.452, 15.859], [-3.139, 5.918, 16.296], [-9.109, 5.871, 16.092], [-0.65, 1.113, 16.5], [-6.736, 1.188, 16.657], [-1.421, 4.601, 17.099], [-7.446, 4.626, 17.1], [-10.496, 1.783, 17.006], [-4.513, 1.792, 17.252], [-11.214, 3.975, 17.449], [-5.266, 4.012, 17.663], [-2.827, 3.104, 18.079], [-8.823, 3.051, 17.941], [-3.551, 5.292, 18.533], [-9.559, 5.263, 18.376], [-0.586, 2.457, 18.4], [-6.62, 2.436, 18.585], [-1.332, 5.952, 18.978], [-7.36, 5.882, 19.034], [-10.933, 1.171, 19.279], [-4.941, 1.16, 19.489], [-11.678, 4.626, 19.728], [-5.672, 4.604, 19.919], [-8.76, 1.77, 19.854], [-2.703, 1.789, 19.973], [-9.462, 4.001, 20.323], [-3.434, 4.005, 20.446], [-0.979, 3.112, 20.677], [-7.05, 2.992, 20.82]]}}, {"contact_face": "(100)", "contact_strains_percent": [1.8, -4.1], "area_angstrom2": 91.0, "formula": "Al28As52Ga24Ni60Si50", "electron_barrier_eV": 0.75, "hole_barrier_eV": 0.99, "interface_energy_J_per_m2": 1.28, "k_mesh": [6, 2, 1], "largest_force_eV_per_angstrom": 0.105, "relaxation_settled": true, "thickest_mixed_layer_angstrom": 0.0, "contact_atoms": 110, "contact_atoms_over_3.6_angstrom_from_the_semiconductors": 70, "structure_from_the_learned_potential": {"lattice_angstrom": [[0.0, 5.667, 0.0], [-16.059, 0.0, 0.0], [1.938, 2.834, 40.28]], "species": ["Ni", "Ni", "Ni", "Ni", "Ni", "Ni", "Ni", "Ni", "Ni", "Ni", "Si", "Si", "Si", "Si", "Si", "Si", "Si", "Si", "Si", "Si", "Ni", "Ni", "Ni", "Ni", "Ni", "Ni", "Ni", "Ni", "Ni", "Ni", "Al", "Al", "Al", "Al", "As", "As", "As", "As", "As", "Ga", "As", "As", "As", "Ga", "Ga", "Ga", "Al", "Al", "Al", "Al", "As", "As", "As", "As", "Ga", "As", "Ga", "As", "Ga", "As", "Ga", "As", "Al", "Al", "Al", "Al", "As", "As", "As", "As", "Ga", "As", "Ga", "As", "Ga", "As", "Ga", "As", "Al", "Al", "Al", "Al", "As", "As", "As", "As", "Ga", "As", "Ga", "As", "Ga", "As", "Ga", "As", "Al", "Al", "Al", "Al", "As", "As", "As", "As", "Ga", "As", "Ga", "As", "Ga", "As", "Ga", "As", "As", "As", "As", "As", "Al", "Al", "Al", "Al", "Ga", "Ga", "Ga", "As", "As", "As", "Ga", "As", "As", "As", "As", "As", "Al", "Al", "Al", "Al", "Ni", "Ni", "Ni", "Ni", "Ni", "Ni", "Ni", "Ni", "Ni", "Ni", "Si", "Si", "Si", "Si", "Si", "Si", "Si", "Si", "Si", "Si", "Ni", "Ni", "Ni", "Ni", "Ni", "Ni", "Ni", "Ni", "Ni", "Ni", "Si", "Si", "Si", "Si", "Si", "Si", "Si", "Si", "Si", "Si", "Ni", "Ni", "Ni", "Ni", "Ni", "Ni", "Ni", "Ni", "Ni", "Ni", "Si", "Si", "Si", "Si", "Si", "Si", "Si", "Si", "Si", "Si", "Ni", "Ni", "Ni", "Ni", "Ni", "Ni", "Ni", "Ni", "Ni", "Ni", "Si", "Si", "Si", "Si", "Si", "Si", "Si", "Si", "Si", "Si"], "cartesian_positions_angstrom": [[-9.395, 2.674, -16.368], [-6.186, 2.669, -16.353], [-3.014, 2.662, -16.274], [-12.612, 2.622, -16.184], [-15.805, 2.621, -16.141], [-7.78, 0.535, -16.292], [-11.017, 0.509, -16.208], [-4.616, 0.538, -16.227], [-1.358, 0.493, -16.135], [-14.208, 0.475, -16.043], [-7.767, 4.005, -15.442], [-10.961, 3.993, -15.37], [-4.652, 4.027, -15.392], [-1.421, 3.947, -15.273], [-14.182, 3.924, -15.171], [-9.319, 1.239, -14.599], [-3.046, 1.201, -14.508], [-6.285, 1.268, -14.544], [-12.502, 1.116, -14.403], [-15.861, 1.114, -14.36], [-9.35, 3.398, -13.862], [-3.12, 3.381, -13.781], [-7.846, 5.469, -13.796], [-4.656, 5.56, -13.727], [-12.382, 3.274, -13.643], [-10.787, 5.485, -13.677], [-15.905, 3.28, -13.621], [-1.506, 5.47, -13.616], [-6.23, 3.519, -13.703], [-14.167, 5.442, -13.502], [-14.134, 2.083, -12.473], [-1.588, 2.046, -12.472], [-10.644, 1.988, -12.462], [-5.19, 1.864, -12.341], [-12.336, 4.888, -12.1], [-15.958, 4.883, -12.076], [-7.979, 3.898, -12.108], [-4.224, 4.178, -11.972], [-10.05, 1.414, -10.12], [-8.051, 5.557, -10.198], [-6.0, 1.302, -10.095], [-2.016, 1.445, -10.08], [-14.061, 1.585, -10.014], [-3.987, 5.59, -9.903], [-12.099, 5.783, -9.828], [-16.024, 5.808, -9.819], [-6.051, 2.782, -8.083], [-9.992, 2.816, -8.068], [-2.013, 2.819, -8.036], [-14.05, 2.896, -7.978], [-8.022, 4.247, -8.079], [-12.021, 4.219, -7.991], [-0.015, 4.236, -7.99], [-4.02, 4.165, -7.962], [-12.044, 0.0, -6.022], [-14.051, 1.422, -6.022], [-8.029, 0.0, -6.022], [-10.037, 1.422, -6.022], [-4.015, 0.0, -6.022], [-6.022, 1.422, -6.022], [0.0, 0.0, -6.022], [-2.007, 1.422, -6.022], [-14.051, 2.833, -4.015], [-10.037, 2.833, -4.015], [-6.022, 2.833, -4.015], [-2.007, 2.833, -4.015], [-12.044, 4.245, -4.015], [-8.029, 4.245, -4.015], [-4.015, 4.245, -4.015], [0.0, 4.245, -4.015], [-12.044, 0.0, -2.007], [-14.051, 1.422, -2.007], [-8.029, 0.0, -2.007], [-10.037, 1.422, -2.007], [-4.015, 0.0, -2.007], [-6.022, 1.422, -2.007], [0.0, 0.0, -2.007], [-2.007, 1.422, -2.007], [-14.051, 2.833, 0.0], [-10.037, 2.833, 0.0], [-6.022, 2.833, 0.0], [-2.007, 2.833, 0.0], [-12.044, 4.245, 0.0], [-8.029, 4.245, 0.0], [-4.015, 4.245, 0.0], [0.0, 4.245, 0.0], [-12.044, 0.0, 2.007], [-14.051, 1.422, 2.007], [-8.029, 0.0, 2.007], [-10.037, 1.422, 2.007], [-4.015, 0.0, 2.007], [-6.022, 1.422, 2.007], [0.0, 0.0, 2.007], [-2.007, 1.422, 2.007], [-14.051, 2.833, 4.015], [-10.037, 2.833, 4.015], [-6.022, 2.833, 4.015], [-2.007, 2.833, 4.015], [-12.044, 4.245, 4.015], [-8.029, 4.245, 4.015], [-4.015, 4.245, 4.015], [0.0, 4.245, 4.015], [-12.044, 0.0, 6.022], [-14.051, 1.422, 6.022], [-8.029, 0.0, 6.022], [-10.037, 1.422, 6.022], [-4.015, 0.0, 6.022], [-6.022, 1.422, 6.022], [0.0, 0.0, 6.022], [-2.007, 1.422, 6.022], [-8.026, 4.166, 7.962], [-0.024, 4.22, 7.991], [-12.031, 4.237, 7.99], [-4.025, 4.248, 8.076], [-14.054, 2.896, 7.978], [-10.033, 2.818, 8.036], [-2.053, 2.819, 8.065], [-5.996, 2.784, 8.082], [-16.001, 5.787, 9.826], [-12.075, 5.81, 9.817], [-8.051, 5.591, 9.901], [-14.037, 1.585, 10.014], [-10.022, 1.444, 10.083], [-6.037, 1.304, 10.096], [-3.989, 5.559, 10.194], [-1.991, 1.416, 10.118], [-7.81, 4.182, 11.972], [-4.059, 3.901, 12.104], [-15.771, 4.885, 12.096], [-12.148, 4.886, 12.075], [-6.859, 1.863, 12.342], [-1.403, 1.993, 12.46], [-10.461, 2.052, 12.474], [-13.972, 2.084, 12.474], [-13.943, 5.444, 13.502], [-5.813, 3.527, 13.693], [-10.54, 5.473, 13.614], [-12.206, 3.284, 13.618], [-15.725, 3.277, 13.641], [-1.258, 5.489, 13.675], [-7.381, 5.564, 13.728], [-4.194, 5.475, 13.793], [-8.923, 3.386, 13.777], [-2.696, 3.404, 13.86], [-12.243, 1.116, 14.354], [-15.604, 1.121, 14.402], [-5.755, 1.274, 14.542], [-8.995, 1.205, 14.5], [-2.725, 1.246, 14.598], [-13.926, 3.925, 15.169], [-10.626, 3.946, 15.267], [-7.392, 4.026, 15.389], [-4.283, 4.009, 15.438], [-1.088, 3.994, 15.369], [-13.896, 0.476, 16.04], [-7.428, 0.539, 16.225], [-10.686, 0.494, 16.13], [-1.034, 0.51, 16.206], [-4.266, 0.537, 16.291], [-12.301, 2.623, 16.137], [-15.496, 2.624, 16.183], [-9.032, 2.664, 16.269], [-5.859, 2.67, 16.353], [-2.658, 2.678, 16.367], [-15.45, 4.827, 17.114], [-2.62, 4.891, 17.255], [-5.87, 4.881, 17.274], [-9.093, 4.876, 17.17], [-12.31, 4.818, 17.061], [-13.877, 1.96, 17.787], [-0.97, 2.015, 17.899], [-4.242, 2.041, 17.98], [-7.502, 2.022, 17.938], [-10.726, 2.005, 17.82], [-13.862, 5.475, 18.766], [-0.933, 5.497, 18.817], [-4.231, 5.517, 18.841], [-7.531, 5.506, 18.827], [-10.758, 5.489, 18.767], [-15.4, 3.339, 18.842], [-2.574, 3.338, 18.902], [-5.889, 3.339, 18.917], [-9.153, 3.342, 18.853], [-12.33, 3.34, 18.8], [-15.403, 1.173, 19.791], [-2.563, 1.141, 19.788], [-5.888, 1.141, 19.796], [-9.171, 1.155, 19.773], [-12.317, 1.184, 19.755], [-13.849, 4.016, 20.52], [-0.937, 3.987, 20.505], [-4.222, 3.973, 20.485], [-7.546, 3.973, 20.493], [-10.764, 4.006, 20.486], [-13.833, 0.506, 21.475], [-0.954, 0.509, 21.424], [-4.22, 0.506, 21.363], [-7.535, 0.504, 21.378], [-10.768, 0.505, 21.434], [-15.407, 2.655, 21.509], [-2.578, 2.673, 21.452], [-5.88, 2.683, 21.439], [-9.177, 2.662, 21.461], [-12.304, 2.641, 21.509], [-15.439, 4.838, 22.456], [-2.606, 4.855, 22.34], [-5.867, 4.874, 22.302], [-9.142, 4.848, 22.379], [-12.29, 4.792, 22.491], [-13.855, 1.984, 23.215], [-1.014, 2.042, 23.106], [-4.238, 2.048, 23.006], [-7.491, 2.057, 23.026], [-10.718, 1.991, 23.164]]}, "structure_relaxed_in_r2scan": {"lattice_angstrom": [[0.0, 5.667, 0.0], [-16.059, 0.0, 0.0], [1.944, 2.818, 40.284]], "species": ["Ni", "Ni", "Ni", "Ni", "Ni", "Ni", "Ni", "Ni", "Ni", "Ni", "Si", "Si", "Si", "Si", "Si", "Si", "Si", "Si", "Si", "Si", "Ni", "Ni", "Ni", "Ni", "Ni", "Ni", "Ni", "Ni", "Ni", "Ni", "Al", "Al", "Al", "Al", "As", "As", "As", "As", "As", "Ga", "As", "As", "As", "Ga", "Ga", "Ga", "Al", "Al", "Al", "Al", "As", "As", "As", "As", "Ga", "As", "Ga", "As", "Ga", "As", "Ga", "As", "Al", "Al", "Al", "Al", "As", "As", "As", "As", "Ga", "As", "Ga", "As", "Ga", "As", "Ga", "As", "Al", "Al", "Al", "Al", "As", "As", "As", "As", "Ga", "As", "Ga", "As", "Ga", "As", "Ga", "As", "Al", "Al", "Al", "Al", "As", "As", "As", "As", "Ga", "As", "Ga", "As", "Ga", "As", "Ga", "As", "As", "As", "As", "As", "Al", "Al", "Al", "Al", "Ga", "Ga", "Ga", "As", "As", "As", "Ga", "As", "As", "As", "As", "As", "Al", "Al", "Al", "Al", "Ni", "Ni", "Ni", "Ni", "Ni", "Ni", "Ni", "Ni", "Ni", "Ni", "Si", "Si", "Si", "Si", "Si", "Si", "Si", "Si", "Si", "Si", "Ni", "Ni", "Ni", "Ni", "Ni", "Ni", "Ni", "Ni", "Ni", "Ni", "Si", "Si", "Si", "Si", "Si", "Si", "Si", "Si", "Si", "Si", "Ni", "Ni", "Ni", "Ni", "Ni", "Ni", "Ni", "Ni", "Ni", "Ni", "Si", "Si", "Si", "Si", "Si", "Si", "Si", "Si", "Si", "Si", "Ni", "Ni", "Ni", "Ni", "Ni", "Ni", "Ni", "Ni", "Ni", "Ni", "Si", "Si", "Si", "Si", "Si", "Si", "Si", "Si", "Si", "Si"], "cartesian_positions_angstrom": [[-9.391, 2.704, -16.373], [-6.185, 2.699, -16.346], [-3.022, 2.683, -16.27], [-12.644, 2.626, -16.169], [-15.795, 2.615, -16.106], [-7.773, 0.56, -16.298], [-11.036, 0.528, -16.206], [-4.628, 0.564, -16.234], [-1.348, 0.506, -16.113], [-14.223, 0.488, -16.018], [-7.763, 4.022, -15.391], [-10.992, 4.014, -15.375], [-4.649, 4.068, -15.391], [-1.417, 3.958, -15.256], [-14.192, 3.946, -15.144], [-9.32, 1.272, -14.588], [-3.049, 1.215, -14.505], [-6.306, 1.296, -14.513], [-12.527, 1.126, -14.36], [-15.858, 1.117, -14.304], [-9.413, 3.424, -13.881], [-3.126, 3.378, -13.79], [-7.854, 5.494, -13.78], [-4.66, 5.604, -13.747], [-12.385, 3.283, -13.661], [-10.803, 5.521, -13.702], [-15.918, 3.289, -13.62], [-1.514, 5.49, -13.613], [-6.184, 3.527, -13.725], [-14.179, 5.447, -13.48], [-14.136, 2.112, -12.468], [-1.588, 2.063, -12.47], [-10.66, 1.996, -12.466], [-5.203, 1.869, -12.332], [-12.31, 4.88, -12.111], [-15.984, 4.866, -12.068], [-7.966, 3.854, -12.146], [-4.227, 4.227, -12.0], [-10.051, 1.402, -10.117], [-8.042, 5.55, -10.26], [-5.978, 1.294, -10.069], [-2.003, 1.43, -10.072], [-14.056, 1.554, -10.007], [-3.973, 5.575, -9.901], [-12.087, 5.755, -9.823], [-16.02, 5.782, -9.801], [-6.049, 2.791, -8.086], [-9.984, 2.812, -8.08], [-2.008, 2.81, -8.04], [-14.043, 2.882, -7.988], [-8.017, 4.265, -8.094], [-12.015, 4.209, -7.975], [-0.009, 4.222, -7.97], [-4.013, 4.164, -7.953], [-12.044, 0.0, -6.022], [-14.051, 1.422, -6.022], [-8.029, 0.0, -6.022], [-10.037, 1.422, -6.022], [-4.015, 0.0, -6.022], [-6.022, 1.422, -6.022], [0.0, 0.0, -6.022], [-2.007, 1.422, -6.022], [-14.051, 2.833, -4.015], [-10.037, 2.833, -4.015], [-6.022, 2.833, -4.015], [-2.007, 2.833, -4.015], [-12.044, 4.245, -4.015], [-8.029, 4.245, -4.015], [-4.015, 4.245, -4.015], [0.0, 4.245, -4.015], [-12.044, 0.0, -2.007], [-14.051, 1.422, -2.007], [-8.029, 0.0, -2.007], [-10.037, 1.422, -2.007], [-4.015, 0.0, -2.007], [-6.022, 1.422, -2.007], [0.0, 0.0, -2.007], [-2.007, 1.422, -2.007], [-14.051, 2.833, 0.0], [-10.037, 2.833, 0.0], [-6.022, 2.833, 0.0], [-2.007, 2.833, 0.0], [-12.044, 4.245, 0.0], [-8.029, 4.245, 0.0], [-4.015, 4.245, 0.0], [0.0, 4.245, 0.0], [-12.044, 0.0, 2.007], [-14.051, 1.422, 2.007], [-8.029, 0.0, 2.007], [-10.037, 1.422, 2.007], [-4.015, 0.0, 2.007], [-6.022, 1.422, 2.007], [0.0, 0.0, 2.007], [-2.007, 1.422, 2.007], [-14.051, 2.833, 4.015], [-10.037, 2.833, 4.015], [-6.022, 2.833, 4.015], [-2.007, 2.833, 4.015], [-12.044, 4.245, 4.015], [-8.029, 4.245, 4.015], [-4.015, 4.245, 4.015], [0.0, 4.245, 4.015], [-12.044, 0.0, 6.022], [-14.051, 1.422, 6.022], [-8.029, 0.0, 6.022], [-10.037, 1.422, 6.022], [-4.015, 0.0, 6.022], [-6.022, 1.422, 6.022], [0.0, 0.0, 6.022], [-2.007, 1.422, 6.022], [-8.031, 4.163, 7.952], [-0.03, 4.209, 7.975], [-12.035, 4.221, 7.969], [-4.027, 4.264, 8.093], [-14.06, 2.881, 7.989], [-10.037, 2.808, 8.041], [-2.06, 2.812, 8.08], [-5.996, 2.789, 8.087], [-16.015, 5.754, 9.823], [-12.082, 5.78, 9.8], [-8.07, 5.574, 9.9], [-14.046, 1.552, 10.006], [-10.04, 1.427, 10.072], [-6.066, 1.293, 10.07], [-4.002, 5.55, 10.256], [-1.992, 1.401, 10.116], [-7.818, 4.222, 11.998], [-4.077, 3.854, 12.142], [-15.795, 4.877, 12.111], [-12.122, 4.862, 12.067], [-6.846, 1.864, 12.332], [-1.388, 1.992, 12.466], [-10.46, 2.056, 12.469], [-13.969, 2.107, 12.467], [-13.925, 5.441, 13.479], [-5.858, 3.522, 13.721], [-10.534, 5.484, 13.611], [-12.188, 3.283, 13.618], [-15.72, 3.277, 13.659], [-1.247, 5.514, 13.7], [-7.383, 5.597, 13.746], [-4.192, 5.487, 13.78], [-8.92, 3.372, 13.786], [-2.639, 3.417, 13.881], [-12.247, 1.111, 14.304], [-15.58, 1.119, 14.356], [-5.738, 1.29, 14.511], [-8.995, 1.208, 14.501], [-2.728, 1.265, 14.588], [-13.915, 3.938, 15.142], [-10.629, 3.95, 15.254], [-7.396, 4.058, 15.388], [-4.286, 4.015, 15.393], [-1.058, 4.005, 15.372], [-13.885, 0.479, 16.016], [-7.418, 0.554, 16.232], [-10.698, 0.496, 16.11], [-1.013, 0.518, 16.204], [-4.276, 0.55, 16.298], [-12.31, 2.607, 16.105], [-15.465, 2.618, 16.167], [-9.024, 2.673, 16.267], [-5.862, 2.689, 16.345], [-2.658, 2.695, 16.372], [-15.419, 4.838, 17.118], [-2.62, 4.915, 17.239], [-5.863, 4.898, 17.292], [-9.103, 4.896, 17.168], [-12.32, 4.814, 17.061], [-13.858, 1.972, 17.763], [-0.944, 2.036, 17.882], [-4.24, 2.064, 17.983], [-7.508, 2.046, 17.947], [-10.746, 2.014, 17.792], [-13.846, 5.486, 18.781], [-0.918, 5.507, 18.81], [-4.212, 5.522, 18.846], [-7.55, 5.512, 18.83], [-10.774, 5.498, 18.772], [-15.378, 3.352, 18.853], [-2.552, 3.35, 18.889], [-5.89, 3.351, 18.929], [-9.19, 3.352, 18.849], [-12.324, 3.353, 18.826], [-15.395, 1.181, 19.778], [-2.543, 1.142, 19.792], [-5.896, 1.132, 19.794], [-9.187, 1.16, 19.776], [-12.316, 1.197, 19.75], [-13.846, 4.029, 20.529], [-0.918, 3.992, 20.506], [-4.21, 3.965, 20.49], [-7.563, 3.975, 20.491], [-10.768, 4.013, 20.502], [-13.838, 0.518, 21.452], [-0.913, 0.516, 21.432], [-4.216, 0.516, 21.355], [-7.554, 0.515, 21.394], [-10.786, 0.517, 21.426], [-15.388, 2.663, 21.509], [-2.555, 2.678, 21.453], [-5.894, 2.687, 21.438], [-9.188, 2.672, 21.472], [-12.317, 2.651, 21.5], [-15.415, 4.844, 22.489], [-2.596, 4.877, 22.336], [-5.865, 4.894, 22.301], [-9.162, 4.866, 22.4], [-12.305, 4.802, 22.518], [-13.843, 1.975, 23.22], [-1.0, 2.059, 23.113], [-4.242, 2.061, 22.992], [-7.484, 2.076, 23.044], [-10.745, 1.999, 23.163]]}}, {"contact_face": "(001)", "contact_strains_percent": [3.7, -3.8], "area_angstrom2": 68.3, "formula": "Al21As39Ga18Ni39Si32", "electron_barrier_eV": 0.94, "hole_barrier_eV": 0.8, "interface_energy_J_per_m2": 1.39, "k_mesh": [4, 4, 1], "largest_force_eV_per_angstrom": 0.049, "relaxation_settled": true, "thickest_mixed_layer_angstrom": 0.0, "contact_atoms": 71, "contact_atoms_over_3.6_angstrom_from_the_semiconductors": 39, "structure_from_the_learned_potential": {"lattice_angstrom": [[4.015, 5.667, 0.0], [-8.029, 5.667, 0.0], [-1.961, 1.383, 38.173]], "species": ["Ni", "Ni", "Ni", "Ni", "Si", "Si", "Si", "Si", "Si", "Si", "Si", "Si", "Ni", "Ni", "Ni", "Ni", "Ni", "Ni", "Ni", "Al", "Al", "Al", "As", "As", "As", "As", "As", "As", "Ga", "Ga", "Ga", "Al", "Al", "Al", "As", "As", "As", "Ga", "As", "Ga", "As", "Ga", "As", "Al", "Al", "Al", "As", "As", "As", "Ga", "As", "Ga", "As", "Ga", "As", "Al", "Al", "Al", "As", "As", "As", "Ga", "As", "Ga", "As", "Ga", "As", "Al", "Al", "Al", "As", "As", "As", "Ga", "As", "Ga", "As", "Ga", "As", "As", "As", "As", "Al", "Al", "Al", "Ga", "Ga", "Ga", "As", "As", "As", "As", "As", "As", "Al", "Al", "Al", "Ni", "Ni", "Ni", "Ni", "Si", "Ni", "Ni", "Ni", "Si", "Si", "Si", "Ni", "Si", "Si", "Si", "Si", "Ni", "Ni", "Ni", "Ni", "Ni", "Ni", "Ni", "Ni", "Si", "Si", "Si", "Si", "Si", "Si", "Si", "Si", "Ni", "Ni", "Ni", "Ni", "Ni", "Ni", "Ni", "Ni", "Si", "Si", "Si", "Si", "Si", "Si", "Si", "Si", "Ni", "Ni", "Ni", "Ni"], "cartesian_positions_angstrom": [[-0.931, 8.36, -16.031], [-2.9, 5.666, -15.98], [3.098, 5.586, -15.876], [1.092, 2.735, -15.832], [-2.868, 3.433, -15.552], [-6.663, 6.094, -15.31], [-4.712, 8.968, -15.266], [-0.834, 6.253, -15.174], [-2.043, 9.201, -14.295], [-0.22, 3.631, -14.25], [1.786, 6.503, -14.24], [-4.087, 6.415, -14.112], [-0.032, 1.298, -13.742], [-2.289, 4.734, -13.724], [0.122, 8.161, -13.697], [2.042, 4.232, -13.591], [-6.022, 5.515, -13.242], [-3.87, 8.496, -13.216], [-0.014, 5.677, -13.187], [-1.913, 7.107, -12.617], [-6.107, 7.794, -12.35], [-1.745, 2.575, -12.358], [-4.1, 10.661, -12.301], [-4.156, 4.419, -12.307], [0.345, 4.019, -11.656], [-2.029, 7.021, -10.128], [2.008, 7.252, -10.064], [-5.948, 7.034, -10.01], [-3.995, 5.551, -9.984], [-4.061, 11.44, -9.958], [0.083, 5.775, -9.936], [-2.04, 8.463, -8.083], [-6.011, 8.495, -8.03], [-1.979, 2.874, -8.001], [-4.024, 9.908, -8.05], [-4.032, 4.174, -7.99], [0.033, 4.261, -7.999], [-4.015, 5.667, -6.022], [-2.007, 7.089, -6.022], [4.015, 5.667, -6.022], [-6.022, 7.089, -6.022], [0.0, 5.667, -6.022], [-2.007, 1.422, -6.022], [-2.007, 8.5, -4.015], [2.007, 2.833, -4.015], [-2.007, 2.833, -4.015], [-4.015, 4.245, -4.015], [-4.015, 9.911, -4.015], [0.0, 4.245, -4.015], [-4.015, 5.667, -2.007], [-2.007, 7.089, -2.007], [4.015, 5.667, -2.007], [-6.022, 7.089, -2.007], [0.0, 5.667, -2.007], [-2.007, 1.422, -2.007], [-2.007, 8.5, 0.0], [-6.022, 8.5, 0.0], [-2.007, 2.833, 0.0], [-4.015, 4.245, 0.0], [-4.015, 9.911, 0.0], [0.0, 4.245, 0.0], [-4.015, 5.667, 2.007], [-2.007, 7.089, 2.007], [4.015, 5.667, 2.007], [-6.022, 7.089, 2.007], [0.0, 5.667, 2.007], [-2.007, 1.422, 2.007], [-2.007, 8.5, 4.015], [-6.022, 8.5, 4.015], [-2.007, 2.833, 4.015], [-4.015, 4.245, 4.015], [-4.015, 9.911, 4.015], [0.0, 4.245, 4.015], [-4.015, 5.667, 6.022], [-2.007, 7.089, 6.022], [4.015, 5.667, 6.022], [-6.022, 7.089, 6.022], [0.0, 5.667, 6.022], [-2.007, 1.422, 6.022], [-4.035, 4.184, 7.974], [0.026, 4.246, 7.991], [-4.029, 9.908, 8.056], [-1.992, 2.867, 8.009], [-6.016, 8.49, 8.035], [-2.036, 8.47, 8.083], [0.087, 5.729, 9.938], [-4.003, 5.584, 9.942], [-4.078, 11.459, 9.95], [-5.973, 7.055, 10.029], [1.982, 7.248, 10.08], [-2.01, 7.01, 10.114], [0.3, 4.053, 11.76], [-4.24, 4.363, 12.161], [-4.211, 10.689, 12.305], [-1.752, 2.558, 12.395], [-6.13, 7.724, 12.408], [-1.823, 7.097, 12.589], [-6.152, 5.361, 13.221], [-3.911, 8.542, 13.237], [-0.056, 5.65, 13.381], [-2.394, 4.725, 13.684], [-4.059, 6.392, 13.743], [1.995, 4.201, 13.672], [0.106, 8.212, 13.731], [-0.069, 1.278, 13.808], [-2.151, 8.982, 14.416], [1.76, 6.51, 14.372], [-0.281, 3.61, 14.407], [-4.751, 4.843, 15.148], [-6.683, 6.106, 15.358], [-4.705, 8.945, 15.365], [-0.697, 6.172, 15.418], [-2.775, 3.396, 15.586], [1.11, 2.703, 15.955], [3.123, 5.568, 15.992], [-2.765, 5.643, 16.139], [-0.884, 8.298, 16.179], [-2.879, 9.792, 16.639], [1.162, 7.002, 16.686], [-4.901, 6.984, 16.644], [-0.859, 4.108, 16.698], [-4.605, 4.69, 17.372], [-0.644, 1.847, 17.252], [-2.671, 7.528, 17.301], [1.348, 4.699, 17.203], [-4.2, 10.743, 18.196], [-0.161, 7.87, 18.344], [-6.215, 7.901, 18.192], [-2.152, 5.073, 18.301], [-5.983, 5.625, 18.85], [-1.943, 2.78, 18.898], [-3.986, 8.464, 18.816], [0.062, 5.592, 18.887], [-3.942, 4.207, 19.506], [0.053, 1.362, 19.453], [-1.954, 7.018, 19.517], [2.047, 4.202, 19.41], [-2.183, 9.3, 20.0], [1.835, 6.475, 20.092], [-4.196, 6.508, 20.036], [-0.168, 3.64, 20.108], [-6.652, 6.108, 21.067], [-2.652, 3.275, 21.128], [-4.681, 8.949, 21.0], [-0.626, 6.081, 21.106], [3.156, 5.527, 21.665], [-0.879, 8.367, 21.658], [1.152, 2.722, 21.687], [-2.864, 5.585, 21.667]]}, "structure_relaxed_in_r2scan": {"lattice_angstrom": [[4.015, 5.667, 0.0], [-8.029, 5.667, 0.0], [-1.958, 1.416, 38.158]], "species": ["Ni", "Ni", "Ni", "Ni", "Si", "Si", "Si", "Si", "Si", "Si", "Si", "Si", "Ni", "Ni", "Ni", "Ni", "Ni", "Ni", "Ni", "Al", "Al", "Al", "As", "As", "As", "As", "As", "As", "Ga", "Ga", "Ga", "Al", "Al", "Al", "As", "As", "As", "Ga", "As", "Ga", "As", "Ga", "As", "Al", "Al", "Al", "As", "As", "As", "Ga", "As", "Ga", "As", "Ga", "As", "Al", "Al", "Al", "As", "As", "As", "Ga", "As", "Ga", "As", "Ga", "As", "Al", "Al", "Al", "As", "As", "As", "Ga", "As", "Ga", "As", "Ga", "As", "As", "As", "As", "Al", "Al", "Al", "Ga", "Ga", "Ga", "As", "As", "As", "As", "As", "As", "Al", "Al", "Al", "Ni", "Ni", "Ni", "Ni", "Si", "Ni", "Ni", "Ni", "Si", "Si", "Si", "Ni", "Si", "Si", "Si", "Si", "Ni", "Ni", "Ni", "Ni", "Ni", "Ni", "Ni", "Ni", "Si", "Si", "Si", "Si", "Si", "Si", "Si", "Si", "Ni", "Ni", "Ni", "Ni", "Ni", "Ni", "Ni", "Ni", "Si", "Si", "Si", "Si", "Si", "Si", "Si", "Si", "Ni", "Ni", "Ni", "Ni"], "cartesian_positions_angstrom": [[-0.933, 8.317, -16.003], [-2.902, 5.636, -15.96], [3.082, 5.54, -15.839], [1.085, 2.698, -15.81], [-2.88, 3.421, -15.47], [-6.648, 6.058, -15.306], [-4.706, 8.916, -15.279], [-0.802, 6.17, -15.247], [-2.038, 9.184, -14.297], [-0.27, 3.637, -14.282], [1.76, 6.541, -14.23], [-4.098, 6.387, -14.127], [-0.032, 1.285, -13.727], [-2.346, 4.748, -13.64], [0.098, 8.153, -13.639], [2.06, 4.246, -13.607], [-6.003, 5.502, -13.246], [-3.89, 8.483, -13.227], [-0.032, 5.657, -13.213], [-1.914, 7.084, -12.635], [-6.087, 7.755, -12.368], [-1.752, 2.62, -12.348], [-4.072, 10.678, -12.303], [-4.198, 4.38, -12.218], [0.395, 3.996, -11.678], [-2.045, 7.035, -10.122], [2.021, 7.26, -10.069], [-5.947, 7.037, -9.99], [-3.993, 5.545, -9.962], [-4.055, 11.434, -9.955], [0.075, 5.79, -9.966], [-2.038, 8.463, -8.084], [-6.014, 8.503, -8.031], [-1.98, 2.874, -8.005], [-4.021, 9.914, -8.037], [-4.032, 4.178, -7.968], [0.028, 4.276, -8.013], [-4.015, 5.667, -6.022], [-2.007, 7.089, -6.022], [4.015, 5.667, -6.022], [-6.022, 7.089, -6.022], [0.0, 5.667, -6.022], [-2.007, 1.422, -6.022], [-2.007, 8.5, -4.015], [2.007, 2.833, -4.015], [-2.007, 2.833, -4.015], [-4.015, 4.245, -4.015], [-4.015, 9.911, -4.015], [0.0, 4.245, -4.015], [-4.015, 5.667, -2.007], [-2.007, 7.089, -2.007], [4.015, 5.667, -2.007], [-6.022, 7.089, -2.007], [0.0, 5.667, -2.007], [-2.007, 1.422, -2.007], [-2.007, 8.5, 0.0], [-6.022, 8.5, 0.0], [-2.007, 2.833, 0.0], [-4.015, 4.245, 0.0], [-4.015, 9.911, 0.0], [0.0, 4.245, 0.0], [-4.015, 5.667, 2.007], [-2.007, 7.089, 2.007], [4.015, 5.667, 2.007], [-6.022, 7.089, 2.007], [0.0, 5.667, 2.007], [-2.007, 1.422, 2.007], [-2.007, 8.5, 4.015], [-6.022, 8.5, 4.015], [-2.007, 2.833, 4.015], [-4.015, 4.245, 4.015], [-4.015, 9.911, 4.015], [0.0, 4.245, 4.015], [-4.015, 5.667, 6.022], [-2.007, 7.089, 6.022], [4.015, 5.667, 6.022], [-6.022, 7.089, 6.022], [0.0, 5.667, 6.022], [-2.007, 1.422, 6.022], [-4.039, 4.196, 7.968], [0.018, 4.246, 7.994], [-4.03, 9.912, 8.042], [-2.004, 2.863, 8.018], [-6.019, 8.493, 8.038], [-2.038, 8.475, 8.078], [0.052, 5.736, 9.936], [-4.011, 5.6, 9.936], [-4.076, 11.439, 9.956], [-5.991, 7.07, 10.03], [1.978, 7.232, 10.08], [-2.027, 7.034, 10.097], [0.224, 4.068, 11.804], [-4.283, 4.337, 12.112], [-4.181, 10.698, 12.319], [-1.769, 2.521, 12.398], [-6.11, 7.705, 12.446], [-1.817, 7.131, 12.589], [-6.136, 5.369, 13.225], [-3.92, 8.527, 13.254], [-0.052, 5.68, 13.401], [-2.385, 4.71, 13.585], [-4.042, 6.366, 13.721], [2.011, 4.218, 13.691], [0.111, 8.226, 13.683], [-0.065, 1.277, 13.808], [-2.182, 8.969, 14.477], [1.742, 6.556, 14.404], [-0.285, 3.634, 14.428], [-4.764, 4.835, 15.133], [-6.678, 6.099, 15.374], [-4.672, 8.926, 15.387], [-0.659, 6.153, 15.477], [-2.775, 3.4, 15.516], [1.119, 2.701, 15.957], [3.119, 5.559, 15.984], [-2.754, 5.63, 16.092], [-0.869, 8.293, 16.171], [-2.869, 9.818, 16.681], [1.192, 7.021, 16.697], [-4.91, 6.98, 16.666], [-0.859, 4.081, 16.695], [-4.574, 4.688, 17.352], [-0.613, 1.824, 17.271], [-2.657, 7.51, 17.277], [1.354, 4.692, 17.209], [-4.21, 10.748, 18.21], [-0.158, 7.882, 18.327], [-6.212, 7.895, 18.21], [-2.159, 5.069, 18.266], [-5.969, 5.608, 18.836], [-1.927, 2.763, 18.895], [-3.962, 8.455, 18.799], [0.065, 5.583, 18.883], [-3.924, 4.197, 19.495], [0.065, 1.346, 19.471], [-1.943, 7.006, 19.494], [2.057, 4.191, 19.419], [-2.177, 9.304, 20.01], [1.82, 6.472, 20.091], [-4.203, 6.509, 20.037], [-0.174, 3.645, 20.102], [-6.627, 6.084, 21.056], [-2.626, 3.245, 21.096], [-4.658, 8.937, 20.988], [-0.639, 6.084, 21.108], [3.142, 5.532, 21.648], [-0.846, 8.396, 21.644], [1.138, 2.726, 21.649], [-2.877, 5.544, 21.621]]}}, {"contact_face": "(010)", "contact_strains_percent": [4.8, 1.8], "area_angstrom2": 91.0, "formula": "Al28As56Ga28Ni48Si46", "electron_barrier_eV": 0.78, "hole_barrier_eV": 0.96, "interface_energy_J_per_m2": 1.37, "k_mesh": [6, 2, 1], "largest_force_eV_per_angstrom": 0.07, "relaxation_settled": true, "thickest_mixed_layer_angstrom": 0.0, "contact_atoms": 94, "contact_atoms_over_3.6_angstrom_from_the_semiconductors": 63, "structure_from_the_learned_potential": {"lattice_angstrom": [[0.0, 5.667, 0.0], [-16.059, 0.0, 0.0], [3.551, -0.008, 40.975]], "species": ["Si", "Si", "Si", "Si", "Si", "Si", "Ni", "Ni", "Ni", "Ni", "Ni", "Ni", "Ni", "Ni", "Ni", "Si", "Si", "Si", "Ni", "Si", "Ni", "Ni", "Si", "Si", "Ni", "Ni", "Ni", "Ni", "Ni", "Si", "Si", "Ni", "Si", "Si", "Si", "Al", "As", "Al", "Al", "As", "As", "Al", "As", "As", "As", "As", "Ga", "Ga", "As", "Ga", "Ga", "Al", "Al", "Al", "Al", "As", "As", "As", "As", "Ga", "As", "Ga", "As", "Ga", "As", "Ga", "As", "Al", "Al", "Al", "Al", "As", "As", "As", "As", "Ga", "As", "Ga", "As", "Ga", "As", "Ga", "As", "Al", "Al", "Al", "Al", "As", "As", "As", "As", "Ga", "As", "Ga", "As", "Ga", "As", "Ga", "As", "Al", "Al", "Al", "Al", "As", "As", "As", "As", "Ga", "As", "Ga", "As", "Ga", "As", "Ga", "As", "As", "As", "As", "As", "Al", "Al", "Al", "Al", "Ga", "Ga", "Ga", "As", "Ga", "As", "As", "As", "As", "Al", "Al", "As", "Al", "As", "As", "Al", "As", "Ga", "As", "Ga", "As", "Ga", "As", "Ga", "Ni", "Si", "Si", "Si", "Ni", "Si", "Si", "Ni", "Ni", "Ni", "Ni", "Si", "Si", "Si", "Si", "Ni", "Ni", "Ni", "Si", "Si", "Ni", "Ni", "Ni", "Ni", "Ni", "Ni", "Ni", "Ni", "Ni", "Si", "Si", "Si", "Si", "Si", "Si", "Si", "Si", "Si", "Ni", "Ni", "Ni", "Si", "Si", "Si", "Ni", "Ni", "Ni", "Ni", "Ni", "Ni", "Si", "Si", "Si", "Si", "Si", "Si", "Ni", "Ni", "Ni"], "cartesian_positions_angstrom": [[-4.434, 5.784, -17.161], [-9.782, 5.753, -17.15], [-7.083, 3.731, -17.148], [-15.104, 5.737, -17.112], [-12.472, 3.736, -17.073], [-1.708, 3.719, -17.111], [-8.834, 2.237, -17.146], [-0.795, 1.572, -17.115], [-3.446, 2.243, -17.129], [-11.512, 1.554, -17.059], [-6.169, 1.563, -17.063], [-14.191, 2.224, -16.977], [-3.412, 4.432, -15.699], [-0.709, 5.121, -15.661], [-8.756, 4.378, -15.647], [-5.062, 2.96, -15.587], [-10.497, 2.948, -15.533], [-7.876, 0.843, -15.541], [-6.078, 5.068, -15.525], [-13.156, 0.783, -15.462], [-11.384, 5.055, -15.496], [-14.166, 4.385, -15.477], [-15.979, 2.987, -15.466], [-2.506, 0.86, -15.491], [-6.157, 1.566, -14.254], [-14.291, 2.164, -14.182], [-0.899, 1.528, -14.134], [-11.451, 1.544, -14.108], [-8.854, 2.267, -14.093], [-7.076, 3.678, -14.052], [-12.527, 3.638, -14.017], [-3.517, 2.214, -13.982], [-4.416, 5.741, -13.987], [-9.696, 5.779, -13.939], [-15.281, 5.735, -13.93], [-1.769, 2.87, -12.346], [-8.566, 4.362, -12.301], [-5.445, 2.402, -12.262], [-10.365, 2.518, -12.134], [-3.876, 4.278, -12.152], [-15.925, 4.426, -11.977], [-14.135, 2.734, -11.91], [-12.138, 4.147, -11.738], [-1.988, 1.534, -10.153], [-6.008, 1.338, -10.128], [-10.019, 1.386, -10.006], [-8.061, 5.594, -10.1], [-3.921, 5.669, -10.04], [-14.1, 1.402, -9.908], [-0.049, 5.72, -9.948], [-12.069, 5.742, -9.904], [-5.999, 2.792, -8.078], [-2.013, 2.811, -8.046], [-10.022, 2.832, -8.02], [-14.073, 2.878, -7.979], [-7.999, 4.215, -8.069], [-4.005, 4.233, -8.053], [-0.041, 4.245, -8.006], [-12.035, 4.225, -7.995], [-12.044, 0.0, -6.022], [-14.051, 1.422, -6.022], [-8.029, 0.0, -6.022], [-10.037, 1.422, -6.022], [-4.015, 0.0, -6.022], [-6.022, 1.422, -6.022], [0.0, 0.0, -6.022], [-2.007, 1.422, -6.022], [-14.051, 2.833, -4.015], [-10.037, 2.833, -4.015], [-6.022, 2.833, -4.015], [-2.007, 2.833, -4.015], [-12.044, 4.245, -4.015], [-8.029, 4.245, -4.015], [-4.015, 4.245, -4.015], [0.0, 4.245, -4.015], [-12.044, 0.0, -2.007], [-14.051, 1.422, -2.007], [-8.029, 0.0, -2.007], [-10.037, 1.422, -2.007], [-4.015, 0.0, -2.007], [-6.022, 1.422, -2.007], [0.0, 0.0, -2.007], [-2.007, 1.422, -2.007], [-14.051, 2.833, 0.0], [-10.037, 2.833, 0.0], [-6.022, 2.833, 0.0], [-2.007, 2.833, 0.0], [-12.044, 4.245, 0.0], [-8.029, 4.245, 0.0], [-4.015, 4.245, 0.0], [0.0, 4.245, 0.0], [-12.044, 0.0, 2.007], [-14.051, 1.422, 2.007], [-8.029, 0.0, 2.007], [-10.037, 1.422, 2.007], [-4.015, 0.0, 2.007], [-6.022, 1.422, 2.007], [0.0, 0.0, 2.007], [-2.007, 1.422, 2.007], [-14.051, 2.833, 4.015], [-10.037, 2.833, 4.015], [-6.022, 2.833, 4.015], [-2.007, 2.833, 4.015], [-12.044, 4.245, 4.015], [-8.029, 4.245, 4.015], [-4.015, 4.245, 4.015], [0.0, 4.245, 4.015], [-12.044, 0.0, 6.022], [-14.051, 1.422, 6.022], [-8.029, 0.0, 6.022], [-10.037, 1.422, 6.022], [-4.015, 0.0, 6.022], [-6.022, 1.422, 6.022], [0.0, 0.0, 6.022], [-2.007, 1.422, 6.022], [-8.025, 4.237, 8.006], [-12.07, 4.233, 8.03], [-3.997, 4.241, 8.042], [-0.009, 4.243, 8.063], [-10.047, 2.848, 8.003], [-6.004, 2.843, 8.005], [-2.005, 2.816, 8.043], [-14.075, 2.813, 8.055], [-8.01, 5.716, 9.957], [-12.062, 5.669, 10.016], [-4.009, 5.644, 10.064], [-10.049, 1.407, 9.984], [-0.028, 5.632, 10.102], [-5.981, 1.428, 9.997], [-2.022, 1.416, 10.084], [-14.085, 1.398, 10.108], [-7.988, 4.221, 11.879], [-10.016, 2.892, 11.908], [-5.961, 2.907, 11.935], [-12.06, 4.202, 11.991], [-2.117, 2.836, 12.082], [-0.026, 4.153, 12.137], [-4.034, 4.376, 12.176], [-14.022, 2.768, 12.145], [-9.934, 1.36, 13.783], [-7.94, 5.568, 13.869], [-6.17, 1.62, 13.975], [-11.688, 5.349, 14.104], [-2.17, 1.446, 14.181], [-0.535, 5.306, 14.23], [-13.492, 1.538, 14.33], [-4.307, 5.709, 14.398], [-2.506, 5.037, 15.982], [-6.798, 2.886, 15.948], [-12.373, 2.936, 15.973], [-1.61, 2.894, 16.018], [-13.215, 5.103, 16.054], [-9.55, 0.808, 16.041], [-14.998, 0.842, 16.066], [-10.622, 4.376, 16.113], [-5.116, 4.34, 16.145], [-7.787, 4.994, 16.165], [-15.926, 4.398, 16.229], [-3.508, 3.691, 17.509], [-8.921, 3.62, 17.461], [-6.108, 5.804, 17.475], [-14.204, 3.696, 17.529], [-7.914, 1.548, 17.488], [-15.996, 2.229, 17.528], [-10.696, 2.22, 17.518], [-11.591, 5.774, 17.54], [-0.966, 5.774, 17.588], [-13.326, 1.542, 17.667], [-5.308, 2.276, 17.671], [-2.605, 1.588, 17.722], [-7.887, 5.054, 18.985], [-15.907, 4.393, 19.067], [-10.567, 4.386, 19.068], [-2.573, 5.069, 19.154], [-5.224, 4.397, 19.122], [-13.249, 5.069, 19.164], [-4.313, 0.877, 19.124], [-9.61, 0.895, 19.085], [-15.001, 0.892, 19.157], [-6.973, 2.899, 19.122], [-12.302, 2.925, 19.16], [-1.582, 2.945, 19.174], [-11.532, 5.724, 20.694], [-0.846, 5.71, 20.703], [-6.262, 5.704, 20.688], [-7.971, 1.54, 20.69], [-13.281, 1.541, 20.692], [-2.593, 1.541, 20.663], [-8.889, 3.763, 20.656], [-14.253, 3.727, 20.732], [-3.577, 3.711, 20.707], [-10.597, 2.244, 20.677], [-15.976, 2.252, 20.732], [-5.311, 2.237, 20.698], [-10.556, 4.374, 22.289], [-15.934, 4.375, 22.324], [-5.25, 4.37, 22.287], [-9.64, 0.931, 22.324], [-14.953, 0.883, 22.281], [-4.279, 0.891, 22.254], [-12.264, 2.872, 22.296], [-1.618, 2.876, 22.284], [-6.997, 2.888, 22.29], [-13.22, 5.073, 22.286], [-2.553, 5.085, 22.251], [-7.934, 5.075, 22.303]]}, "structure_relaxed_in_r2scan": {"lattice_angstrom": [[0.0, 5.667, 0.0], [-16.059, 0.0, 0.0], [3.546, -0.012, 40.978]], "species": ["Si", "Si", "Si", "Si", "Si", "Si", "Ni", "Ni", "Ni", "Ni", "Ni", "Ni", "Ni", "Ni", "Ni", "Si", "Si", "Si", "Ni", "Si", "Ni", "Ni", "Si", "Si", "Ni", "Ni", "Ni", "Ni", "Ni", "Si", "Si", "Ni", "Si", "Si", "Si", "Al", "As", "Al", "Al", "As", "As", "Al", "As", "As", "As", "As", "Ga", "Ga", "As", "Ga", "Ga", "Al", "Al", "Al", "Al", "As", "As", "As", "As", "Ga", "As", "Ga", "As", "Ga", "As", "Ga", "As", "Al", "Al", "Al", "Al", "As", "As", "As", "As", "Ga", "As", "Ga", "As", "Ga", "As", "Ga", "As", "Al", "Al", "Al", "Al", "As", "As", "As", "As", "Ga", "As", "Ga", "As", "Ga", "As", "Ga", "As", "Al", "Al", "Al", "Al", "As", "As", "As", "As", "Ga", "As", "Ga", "As", "Ga", "As", "Ga", "As", "As", "As", "As", "As", "Al", "Al", "Al", "Al", "Ga", "Ga", "Ga", "As", "Ga", "As", "As", "As", "As", "Al", "Al", "As", "Al", "As", "As", "Al", "As", "Ga", "As", "Ga", "As", "Ga", "As", "Ga", "Ni", "Si", "Si", "Si", "Ni", "Si", "Si", "Ni", "Ni", "Ni", "Ni", "Si", "Si", "Si", "Si", "Ni", "Ni", "Ni", "Si", "Si", "Ni", "Ni", "Ni", "Ni", "Ni", "Ni", "Ni", "Ni", "Ni", "Si", "Si", "Si", "Si", "Si", "Si", "Si", "Si", "Si", "Ni", "Ni", "Ni", "Si", "Si", "Si", "Ni", "Ni", "Ni", "Ni", "Ni", "Ni", "Si", "Si", "Si", "Si", "Si", "Si", "Ni", "Ni", "Ni"], "cartesian_positions_angstrom": [[-4.47, 5.781, -17.143], [-9.781, 5.743, -17.158], [-7.088, 3.75, -17.157], [-15.087, 5.729, -17.09], [-12.472, 3.757, -17.053], [-1.702, 3.716, -17.088], [-8.841, 2.228, -17.161], [-0.779, 1.58, -17.108], [-3.452, 2.231, -17.125], [-11.504, 1.566, -17.053], [-6.203, 1.567, -17.052], [-14.19, 2.224, -16.947], [-3.431, 4.422, -15.707], [-0.69, 5.117, -15.657], [-8.754, 4.38, -15.644], [-5.089, 2.969, -15.591], [-10.486, 2.962, -15.539], [-7.874, 0.839, -15.528], [-6.09, 5.07, -15.506], [-13.139, 0.78, -15.43], [-11.372, 5.056, -15.471], [-14.157, 4.384, -15.442], [-15.968, 2.998, -15.448], [-2.515, 0.825, -15.507], [-6.144, 1.583, -14.252], [-14.286, 2.169, -14.178], [-0.932, 1.547, -14.168], [-11.407, 1.558, -14.126], [-8.866, 2.249, -14.105], [-7.112, 3.675, -14.065], [-12.508, 3.619, -13.992], [-3.529, 2.193, -14.019], [-4.446, 5.721, -13.974], [-9.686, 5.764, -13.933], [-15.298, 5.755, -13.93], [-1.754, 2.893, -12.391], [-8.566, 4.387, -12.287], [-5.424, 2.386, -12.253], [-10.335, 2.537, -12.133], [-3.885, 4.271, -12.153], [-15.941, 4.457, -11.955], [-14.177, 2.756, -11.913], [-12.154, 4.089, -11.7], [-1.985, 1.558, -10.163], [-6.004, 1.343, -10.121], [-10.011, 1.383, -10.01], [-8.054, 5.585, -10.096], [-3.91, 5.673, -10.046], [-14.105, 1.4, -9.914], [-0.061, 5.732, -9.928], [-12.065, 5.741, -9.921], [-5.998, 2.8, -8.084], [-2.018, 2.816, -8.054], [-10.022, 2.835, -8.032], [-14.065, 2.875, -7.994], [-8.0, 4.221, -8.049], [-4.003, 4.246, -8.044], [-0.037, 4.245, -7.995], [-12.034, 4.238, -7.992], [-12.044, 0.0, -6.022], [-14.051, 1.422, -6.022], [-8.029, 0.0, -6.022], [-10.037, 1.422, -6.022], [-4.015, 0.0, -6.022], [-6.022, 1.422, -6.022], [0.0, 0.0, -6.022], [-2.007, 1.422, -6.022], [-14.051, 2.833, -4.015], [-10.037, 2.833, -4.015], [-6.022, 2.833, -4.015], [-2.007, 2.833, -4.015], [-12.044, 4.245, -4.015], [-8.029, 4.245, -4.015], [-4.015, 4.245, -4.015], [0.0, 4.245, -4.015], [-12.044, 0.0, -2.007], [-14.051, 1.422, -2.007], [-8.029, 0.0, -2.007], [-10.037, 1.422, -2.007], [-4.015, 0.0, -2.007], [-6.022, 1.422, -2.007], [0.0, 0.0, -2.007], [-2.007, 1.422, -2.007], [-14.051, 2.833, 0.0], [-10.037, 2.833, 0.0], [-6.022, 2.833, 0.0], [-2.007, 2.833, 0.0], [-12.044, 4.245, 0.0], [-8.029, 4.245, 0.0], [-4.015, 4.245, 0.0], [0.0, 4.245, 0.0], [-12.044, 0.0, 2.007], [-14.051, 1.422, 2.007], [-8.029, 0.0, 2.007], [-10.037, 1.422, 2.007], [-4.015, 0.0, 2.007], [-6.022, 1.422, 2.007], [0.0, 0.0, 2.007], [-2.007, 1.422, 2.007], [-14.051, 2.833, 4.015], [-10.037, 2.833, 4.015], [-6.022, 2.833, 4.015], [-2.007, 2.833, 4.015], [-12.044, 4.245, 4.015], [-8.029, 4.245, 4.015], [-4.015, 4.245, 4.015], [0.0, 4.245, 4.015], [-12.044, 0.0, 6.022], [-14.051, 1.422, 6.022], [-8.029, 0.0, 6.022], [-10.037, 1.422, 6.022], [-4.015, 0.0, 6.022], [-6.022, 1.422, 6.022], [0.0, 0.0, 6.022], [-2.007, 1.422, 6.022], [-8.025, 4.247, 8.004], [-12.067, 4.245, 8.027], [-4.0, 4.25, 8.035], [-0.01, 4.255, 8.057], [-10.046, 2.851, 8.009], [-6.007, 2.846, 8.011], [-2.006, 2.825, 8.041], [-14.073, 2.824, 8.055], [-8.015, 5.715, 9.973], [-12.058, 5.68, 10.025], [-4.01, 5.65, 10.064], [-10.046, 1.42, 9.986], [-0.034, 5.648, 10.1], [-5.986, 1.425, 9.99], [-2.028, 1.426, 10.067], [-14.085, 1.403, 10.086], [-7.981, 4.228, 11.887], [-10.013, 2.896, 11.933], [-5.953, 2.915, 11.928], [-12.061, 4.208, 11.991], [-2.124, 2.848, 12.071], [-0.032, 4.169, 12.12], [-4.034, 4.398, 12.169], [-14.03, 2.781, 12.12], [-9.915, 1.302, 13.75], [-7.892, 5.585, 13.885], [-6.142, 1.647, 13.968], [-11.739, 5.388, 14.1], [-2.14, 1.46, 14.153], [-0.572, 5.279, 14.227], [-13.509, 1.573, 14.293], [-4.288, 5.726, 14.438], [-2.493, 5.004, 16.027], [-6.79, 2.906, 15.949], [-12.392, 2.909, 15.968], [-1.582, 2.863, 16.0], [-13.198, 5.073, 16.09], [-9.564, 0.784, 16.024], [-14.951, 0.833, 16.07], [-10.674, 4.386, 16.113], [-5.093, 4.36, 16.18], [-7.794, 4.992, 16.163], [-15.937, 4.406, 16.22], [-3.503, 3.643, 17.525], [-8.945, 3.614, 17.426], [-6.126, 5.806, 17.47], [-14.212, 3.68, 17.524], [-7.922, 1.545, 17.464], [-15.985, 2.223, 17.501], [-10.712, 2.219, 17.495], [-11.596, 5.781, 17.546], [-0.929, 5.775, 17.591], [-13.328, 1.538, 17.675], [-5.329, 2.267, 17.667], [-2.58, 1.572, 17.732], [-7.894, 5.047, 18.955], [-15.876, 4.389, 19.067], [-10.573, 4.393, 19.071], [-2.565, 5.048, 19.138], [-5.24, 4.397, 19.13], [-13.243, 5.052, 19.176], [-4.316, 0.866, 19.098], [-9.613, 0.911, 19.064], [-15.002, 0.908, 19.167], [-6.992, 2.887, 19.101], [-12.302, 2.913, 19.171], [-1.542, 2.934, 19.158], [-11.541, 5.724, 20.695], [-0.842, 5.693, 20.702], [-6.288, 5.707, 20.674], [-7.988, 1.557, 20.705], [-13.286, 1.545, 20.718], [-2.595, 1.54, 20.625], [-8.897, 3.774, 20.642], [-14.261, 3.734, 20.753], [-3.582, 3.702, 20.678], [-10.6, 2.237, 20.68], [-15.976, 2.237, 20.783], [-5.323, 2.227, 20.679], [-10.546, 4.391, 22.276], [-15.936, 4.376, 22.365], [-5.251, 4.375, 22.254], [-9.633, 0.943, 22.344], [-14.943, 0.873, 22.314], [-4.272, 0.899, 22.237], [-12.248, 2.87, 22.312], [-1.632, 2.858, 22.291], [-6.995, 2.885, 22.294], [-13.209, 5.064, 22.309], [-2.556, 5.069, 22.214], [-7.934, 5.068, 22.304]]}}], "notes_on_the_results": {"notes": ["the search could add or remove atoms at the chemical potentials given, as if from a reservoir, and the interface energy includes what that gained; had the two crystals been their only source, with pure elements left over or the alloy's proportions shifted, the same cells would give 1.61 J/m², or less if those elements reacted in turn"]}, "run_times": ["structure search with the learned potential PET-MAD, 5 runs (146 to 214 atoms): 783 to 1,257 s each on 16 vCPUs (AMD EPYC).", "r²SCAN relaxation in our DFT code, 4 runs (146 to 214 atoms): 153 to 301 s each on 16 vCPUs (AMD EPYC, Intel Xeon).", "r²SCAN single point in our DFT code (146 atoms): 601 s on 16 vCPUs (AMD EPYC).", "r²SCAN single point in our DFT code, 2 runs (206 to 214 atoms): 243 to 251 s each on 60 vCPUs (AMD EPYC).", "r²SCAN single point in our DFT code (149 atoms): 287 s on 16 vCPUs (AMD EPYC)."]}